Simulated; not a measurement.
{"formula": "Cs2GaBr5", "space_group": "I4mm", "property": "electric field gradients and quadrupole couplings", "method": {"name": "r²SCAN+rVV10", "program": "dft", "known_error": "In our tests on 74 crystals, 83 quadrupole couplings of various elements lay typically 10% from the measured ones, and within 25% four times in five, though small ones can be far off."}, "notes": ["The gradients are for atoms at rest. Vzz is the tensor's principal value of largest size. A coupling is the size of eQVzz/h, for the isotope's tabulated quadrupole moment Q (Stone, IAEA, INDC(NDS)-0833, 2021). A site's number counts its element's sites in the structure's order.", "The remaining notes are on the crystal's structure and ground state.", "The gap of a halide in r²SCAN+rVV10 is typically 25 to 35% too narrow, by our tests."], "values": {"sites": {"Cs": {"Vzz_1e21_V_per_m2": 3.4, "asymmetry": 0.54, "isotope": "133Cs", "quadrupole_coupling_size_MHz": 0.282, "highest_NQR_line_MHz": 0.059}, "Ga": {"Vzz_1e21_V_per_m2": 1.83, "asymmetry": 0.0, "isotope": "69Ga", "quadrupole_coupling_size_MHz": 7.57, "highest_NQR_line_MHz": 3.78}, "Br1": {"Vzz_1e21_V_per_m2": 34.5, "asymmetry": 0.0, "Vzz_axis": "along c (towards a neighbouring Ga)", "isotope": "79Br", "quadrupole_coupling_size_MHz": 257, "highest_NQR_line_MHz": 129}, "Br2": {"Vzz_1e21_V_per_m2": 29.2, "asymmetry": 0.28, "Vzz_axis": "towards a neighbouring Ga", "isotope": "79Br", "quadrupole_coupling_size_MHz": 218, "highest_NQR_line_MHz": 110}}}, "structure": {"cell": {"a": 7.745, "c": 10.122}, "sites": [["Cs", "4b", 0, 0.5, 0], ["Ga", "2a", 0, 0, 0.2018], ["Br", "2a", 0, 0, 0.9684], ["Br", "8c", 0.2233, 0.2233, 0.2534]], "relaxed_in": "r²SCAN+rVV10", "starting_structure": "a calculated one from the Alexandria database"}, "ground_state": {"method": "r²SCAN+rVV10", "program": "dft", "energy_above_hull_meV_per_atom": 52, "magnetic_order": "none"}, "notes_on_the_results": {"notes": ["By Löwdin's projections, Br1's p orbital along the axis of Vzz holds 1.57 electrons, and the two across it 1.86 each on average; Br2's p orbital along the axis of Vzz holds 1.61 electrons, and the two across it 1.86 each on average. These counts move charge from anions to cations, so they compare only between sites with like neighbours, and to about 0.03 electron. In our tests such counts followed large changes of a gradient, but not always those of about 10%."]}, "run_times": {"this_property": ["r²SCAN+rVV10 single point with electric field gradients (8 atoms, 5×5×5 k-mesh): 28 s on 4 vCPUs (Intel Xeon).", "r²SCAN+rVV10 single point (8 atoms, 5×5×5 k-mesh): 33 s on 4 vCPUs (Intel Xeon).", "Together these used 4.1 vCPU-minutes."]}}